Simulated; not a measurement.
{"formula": "LiPrO2", "space_group": "P2_1/c", "property": "surface energy and band edges", "of": {"face": "(0 0 1)", "termination": "O, with LiPrO at 1.03 Å beneath it as cut"}, "method": {"name": "r²SCAN on a slab, with HSE06 for the band edges that are marked so", "program": "our DFT code", "known_error": "In our tests on ten faces, ionisation energies were on average 0.4 eV off in HSE06 and 0.8 in r²SCAN, and up to 1.1 and 1.7 too low (MgO), and seven faces' affinities 0.3 and 0.4 eV off on average, and up to 0.9 and 1.2; the surface energy is untested."}, "notes": ["The band edges are the crystal's own, and leave out the face's states in the gap.", "The cut parts a slightly buckled plane of atoms, and a face that ends in the whole plane can have very different values.", "The cut breaks 16.8 Pr–O (2.46 to 2.54 Å) and 5.6 Li–O (2.13 Å) bonds per nm², for the two new faces together.", "The band edges leave out the 4f levels of Pr, which may really lie in the gap and set the ionisation energy or the affinity.", "The slab is bare and stoichiometric. A learned potential (PET-OMat) chose its cut and starting positions, from which r²SCAN relaxed it, with its middle held. A reconstruction may have been missed.", "The remaining notes are on the crystal's structure and ground state.", "Pr is calculated as trivalent, with its 4f electrons held in the core, so their moment and levels are left out. Its PAW file is pslibrary's, regenerated with an added f projector that was set by agreement with VASP.", "Pr's filled 4f level can really lie above the anions' bands, and narrow the gap greatly.", "The gap in r²SCAN is usually too narrow, unless a real 4f level lies inside it."], "caution": "Some of these results are doubtful; see the notes after them.", "structure": {"cell": {"a": 5.813, "b": 6.146, "c": 5.827, "beta": 102.26}, "sites": [["Li", "4e", 0.1638, 0.1418, 0.1888], ["Pr", "4e", 0.2989, 0.57, 0.1984], ["O", "4e", 0.0733, 0.6305, 0.7961], ["O", "4e", 0.4084, 0.2386, 0.9838]], "relaxed_in": "r²SCAN", "starting_structure": "a calculated one from the Materials Project", "slab": {"atoms": 48, "thickness_A": 17.1, "surface_cell": {"a": 5.81, "b": 6.15, "gamma": 90.0}}}, "values": {"surface_energy_J_per_m2": 1.3, "ionisation_energy_eV": 5.37, "electron_affinity_eV": 1.38, "ionisation_energy_hse06_eV": 6.05, "electron_affinity_hse06_eV": 1.1, "gap_at_face_eV": 3.68, "empty_surface_states_below_conduction_bottom_eV": 0.31, "tensile_surface_stress_averaged_over_directions_N_per_m": 0.3, "outer_atoms_move_out_from_slab_middle_A": {"O": -0.05}}, "ground_state": {"method": "r²SCAN", "program": "our DFT code", "energy_above_hull_meV_per_atom": 0, "magnetic_order_without_4f_moments": "none"}, "notes_on_the_results": {"notes": ["Relaxing moves Li atoms by up to 1.9 Å, so the values are of a face that has rearranged, and may no longer end as it was cut.", "The surface stress isn't converged with thickness: a thinner slab gives 0.0 N/m.", "Another cut of this face gives 1.23 J/m².", "The remaining notes are on the crystal's structure and ground state.", "Learned potentials relaxed some other structures of this formula and put them higher, and DFT didn't calculate them, so one may still be lower."]}, "run_times": {"this_property": ["The learned potential PET-OMat, first guess at the structure, which DFT may not use (16 atoms): 9 s on 4 vCPUs (AMD EPYC).", "The learned potential PET-OMat, screening and relaxations of candidate slabs, 4 runs (at most 128 atoms): from 91 s (1 face) to 7.3 min (14 faces) on 16 vCPUs (AMD EPYC), summing to 13 min.", "Our DFT code, r²SCAN relaxation in a fixed cell, 8 runs (cell with vacuum): from 13 s (32 atoms, 9 k-points, 6 steps) to 80 s (128 atoms, 6 k-points, 7 steps) on 16 vCPUs (AMD EPYC), summing to 4.9 min.", "Our DFT code, r²SCAN single point, 8 runs (cell with vacuum): from 11 s (32 atoms, 16 k-points) to 59 s (128 atoms, 8 k-points) on 16 vCPUs (AMD EPYC), summing to 3.3 min.", "Our DFT code, r²SCAN single point, 6 runs: from 12 s (16 atoms, 4×4×4 k-mesh) to 40 s (80 atoms, 2 k-points, cell with vacuum) on 4 vCPUs (AMD EPYC), summing to 2.0 min.", "Our DFT code, r²SCAN single point with band energies, 4 runs (cell with vacuum): from 39 s (48 atoms, 16 k-points, bands at 38 k-points) to 1.8 min (128 atoms, 8 k-points, bands at 14 k-points) on 16 vCPUs (AMD EPYC), summing to 4.0 min.", "Our DFT code, r²SCAN single point with band energies, 2 runs (16 atoms, bands at 1 k-point): 9 s (30 k-points) and 11 s (40 k-points) on 4 vCPUs (AMD EPYC).", "Our DFT code, HSE06 single point with band energies (16 atoms, 30 k-points, bands at 3 k-points): 62 s on 16 vCPUs (AMD EPYC).", "Our DFT code, HSE06 single point, 3 runs (cell with vacuum): from 3.7 min (32 atoms, 6 k-points) to 28 min (80 atoms, 2 k-points) on 16 vCPUs (AMD EPYC), summing to 36 min.", "Together these used 17 vCPU-hours.", "These runs were for 4 cuts of its faces together."]}}